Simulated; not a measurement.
{"formula": "EuCd2P2", "space_group": "P-3m1", "property": "relaxed structure and ground state", "method": {"name": "revPBE+D3", "program": "dft", "in_general": "The crystal is relaxed with density functional theory in a plane-wave PAW code, using revPBE+D3, with spin. That is revPBE, a GGA functional, with the D3(BJ) correction for dispersion forces. DFT starts from a learned potential's guess (PET-MAD or PET-OMat) where that lies near the starting structure, and from the starting structure too where the guess goes far. A few collinear magnetic orders are tried wherever a moment survives, and the relaxation keeps the starting symmetry unless such an order lowers it. All this is at 0 K, for perfectly ordered crystals, without zero-point energy, spin–orbit coupling or a Hubbard U."}, "notes": ["Eu's 4f electrons are in the valence. Functionals often place such levels poorly, and we haven't tested revPBE+D3 on them."], "values": {"volume_Å3_per_atom": 21.83, "density_g_per_cm3": 6.68, "formation_energy_eV_per_atom": -0.625, "band_gap_eV": 0.0, "magnetic_order": "ferromagnetic", "net_spin_moment_μB_per_formula_unit": 7.0, "largest_atomic_spin_moment_μB": 6.74}, "structure": {"cell": {"a": 4.274, "c": 6.899}, "sites": [["Eu", "1a", 0, 0, 0], ["Cd", "2d", "1/3", "2/3", 0.3613], ["P", "2d", "1/3", "2/3", 0.7607]], "relaxed_in": "revPBE+D3", "starting_structure": "a calculated one from the Materials Project", "before_relaxation": {"space_group": "P-3m1", "cell": {"a": 4.34, "c": 7.133}, "sites": [["Eu", "1a", 0, 0, 0], ["Cd", "2d", "1/3", "2/3", 0.3616], ["P", "2d", "1/3", "2/3", 0.753]]}}, "notes_on_the_results": {"notes": ["Relaxed EuCd₂P₂: space group P-3m1, 5 atoms in the primitive cell, 21.83 Å³ per atom, 6.68 g/cm³", "Neighbours: Eu has 6 P at 2.97 Å and 6 Cd at 3.51 Å [EuP₆ octahedron]. Cd has 4 P (3 at 2.61 and 1 at 2.76 Å), 3 Cd at 3.12 Å and 3 Eu at 3.51 Å [CdP₄ tetrahedron]. P has 4 Cd (3 at 2.61 and 1 at 2.76 Å) and 3 Eu at 2.97 Å.", "Formation energy: −0.625 eV per atom, from bcc Eu (space group Im-3m, antiferromagnetic in revPBE+D3), hcp Cd (space group P6_3/mmc) and black P (space group Cmce; measured enthalpies usually start from red P or else from white P, which lies higher).", "Magnetism: ferromagnetic, with a net moment of 7.00 μB per formula unit (μ₀M = 0.747 T). The moments within atomic spheres, whose radii are about 0.4 of each atom's shortest bond and so grow with it, are Eu 6.74 μB.", "This is the lowest state found from seven collinear starts. On the structure relaxed from parallel spins, rougher runs with fewer k-points give the states these energies in meV per Eu, by the share of Eu–Eu pairs that are opposed: parallel, 0; none at 4.27 Å, all at 6.90 Å and none at 7.40 Å, +5.2; 1/3 at 4.27 Å, none at 6.90 Å and 2/3 at 7.40 Å, +11.7; 2/3 at 4.27 Å, all at 6.90 Å and 2/3 at 7.40 Å, +17.7. With the full k-points, and relaxed only where that promised a gain, the best other state lies 4.6 meV per Eu higher. The list leaves out further states, from +18.2 up.", "Band gap (revPBE+D3): none, as the valence and conduction bands overlap, by at least 0.14 eV. The density of states at the Fermi level, averaged over about 0.1 eV, is 0.09 per eV per atom. Its spin polarisation is 99%, in favour of the majority spin. It is a half-metal: the minority spin has a gap of 1.24 eV, with the Fermi level 1.14 eV above the gap's lower edge."]}, "run_times": {"this_calculation": ["revPBE+D3 single point, 8 runs (spin-polarised): from 4 s (5 atoms, 320 k-points, light settings) to 14 s (5 atoms, 1,176 k-points) on 4 vCPUs (AMD EPYC), summing to 58 s.", "revPBE+D3 single point, 5 runs (spin-polarised): from 6 s (10 atoms, 588 k-points) to 17 s (10 atoms, 256 k-points, light settings) on 16 vCPUs, summing to 45 s.", "revPBE+D3 relaxation (5 atoms, 450 k-points, spin-polarised, 6 steps): 12 s on 4 vCPUs (AMD EPYC).", "revPBE+D3 single point with band energies, 2 runs (5 atoms, 1,176 k-points, spin-polarised): 12 s (bands at 823 k-points) and 14 s (bands at 254 k-points) on 16 vCPUs (AMD EPYC).", "revPBE+D3 single point with band energies, 2 runs (5 atoms, 1,176 k-points, spin-polarised): 12 s (bands at 7 k-points) and 13 s (bands at 30 k-points) on 4 vCPUs (AMD EPYC).", "s-dftd3, D3 dispersion energies at several volumes (5 atoms): 1 s on 4 vCPUs (AMD EPYC).", "Together these used 25 vCPU-minutes."]}}